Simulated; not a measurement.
{"formula": "V3CrIn2C2", "space_group": "P3m1", "property": "electric field gradients and quadrupole couplings", "method": {"name": "r²SCAN", "program": "dft", "known_error": "In our tests on 74 crystals, none a known magnet or with a U, 83 quadrupole couplings lay typically 10% from the measured ones, but small ones can be far off, and in four salts with nearly degenerate d orbitals Fe's Mössbauer splittings were mostly 1.6 to 3 times too large."}, "notes": ["The gradients are for atoms at rest. Vzz is the tensor's principal value of largest size. A coupling is the size of eQVzz/h, for the isotope's tabulated quadrupole moment Q (Stone, IAEA, INDC(NDS)-0833, 2021). A site's number counts its element's sites in the structure's order.", "Spin–orbit coupling is left out, which can move the gradients at and beside In. In our tests it moved some heavy elements' by next to nothing, and Bi's in Bi₂Se₃ by over half.", "The gradients are those of the magnetic state, whose order, uneven filling of the orbitals or slight distortion can give a site a gradient or an asymmetry that the structure's symmetry forbids. Where it makes a site's atoms differ, the largest is given. An NQR line leaves out the hyperfine field of that order, which would split it.", "The remaining notes are on the crystal's structure and ground state.", "r²SCAN puts the magnetic metals Cr, Fe and Co too low in energy beside many of their compounds, so one that has been made can seem unstable, most of all where that element is among its competing phases.", "r²SCAN can give a metal moments that are too large, or that the real one lacks, and can choose the wrong order."], "caution": "The crystal's structure or ground state is in some doubt; see the notes after the results.", "structure": {"cell": {"a": 3.038, "c": 13.421}, "sites": [["V", "1a", 0, 0, 0], ["V", "1a", 0, 0, 0.3467], ["V", "1b", "1/3", "2/3", 0.5007], ["Cr", "1b", "1/3", "2/3", 0.8499], ["In", "1a", 0, 0, 0.6748], ["In", "1b", "1/3", "2/3", 0.1736], ["C", "1c", "2/3", "1/3", 0.424], ["C", "1c", "2/3", "1/3", 0.9203]], "relaxed_in": "r²SCAN", "starting_structure": "a calculated one from the Open Quantum Materials Database"}, "values": {"sites": {"V1": {"Vzz_1e21_V_per_m2": 1.38, "asymmetry": 0.0, "isotope": "51V", "quadrupole_coupling_size_MHz": 1.74, "highest_NQR_line_MHz": 0.373}, "V2": {"Vzz_1e21_V_per_m2": 1.15, "asymmetry": 0.0, "isotope": "51V", "quadrupole_coupling_size_MHz": 1.45, "highest_NQR_line_MHz": 0.31}, "V3": {"Vzz_1e21_V_per_m2": 0.19, "asymmetry": 0.0, "isotope": "51V", "quadrupole_coupling_size_MHz": 0.235, "highest_NQR_line_MHz": 0.05}, "Cr": {"Vzz_1e21_V_per_m2": 1.97, "asymmetry": 0.0, "isotope": "53Cr", "quadrupole_coupling_size_MHz": 7.13, "highest_NQR_line_MHz": 3.56}, "In1": {"Vzz_1e21_V_per_m2": -21.4, "asymmetry": 0.0, "Vzz_axis": "along c", "isotope": "115In", "quadrupole_coupling_size_MHz": 400, "highest_NQR_line_MHz": 66.6}, "In2": {"Vzz_1e21_V_per_m2": -20.8, "asymmetry": 0.0, "Vzz_axis": "along c", "isotope": "115In", "quadrupole_coupling_size_MHz": 389, "highest_NQR_line_MHz": 64.8}, "C1": {"Vzz_1e21_V_per_m2": 0.08, "asymmetry": 0.0}, "C2": {"Vzz_1e21_V_per_m2": 0.11, "asymmetry": 0.0}}}, "ground_state": {"method": "r²SCAN", "program": "dft", "energy_above_hull_meV_per_atom": 65, "magnetic_order": "antiferromagnetic", "kind_of_order_is_decided_in_this_method": false}, "notes_on_the_results": {"notes": ["By Löwdin's projections, In1's p orbital along the axis of Vzz holds 1.03 electrons, and the two across it 0.66 each on average; In2's p orbital along the axis of Vzz holds 1.04 electrons, and the two across it 0.67 each on average. These counts move charge from anions to cations, so they compare only between sites with like neighbours, and to about 0.03 electron. In our tests such counts followed large changes of a gradient, but not always those of about 10%.", "At V1, V2, V3, Cr, C1 and C2, a coarser mesh of k-points may change the gradient by up to a quarter, or by 0.04 × 10²¹ V/m² where it is small.", "The remaining notes are on the crystal's structure and ground state.", "The magnetic order is undecided, since the lowest states are too close to rank with confidence."]}, "run_times": {"this_property": ["r²SCAN single point with electric field gradients, 2 runs (16 atoms, spin-polarised): 67 s (882 k-points) and 69 s (512 k-points) on 16 vCPUs.", "r²SCAN single point (16 atoms, 512 k-points, spin-polarised): 37 s on 16 vCPUs (AMD EPYC).", "Together these used 46 vCPU-minutes."]}}